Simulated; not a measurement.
{"formula": "LaCuOS", "space_group": "P4/nmm", "property": "spin–orbit splittings at the band edges", "method": {"name": "r²SCAN with spin–orbit coupling", "program": "dft", "known_error": "In our tests on 11 semiconductors with no atom heavier than tellurium, r²SCAN's split-off energies were typically 5% under the measured ones (in Carrier and Wei, arXiv:cond-mat/0403409), while its gaps are usually too narrow, and its spin splittings have had only one test against measurement (Sakano et al., arXiv:1205.3005)."}, "notes": ["The bands, and so the gap, were made self-consistent with spin–orbit coupling, with no atom moved.", "The crystal has an inversion, which with time reversal keeps every level twofold, so no band's spins are split.", "The remaining notes are on the crystal's structure and ground state.", "r²SCAN puts Cu's and Ag's filled d levels too high, so such a compound's gap is typically 0.6 to 1.1 eV too narrow, and can close."], "structure": {"origin_choice": 2, "cell": {"a": 3.98, "c": 8.535}, "sites": [["La", "2c", 0.25, 0.25, 0.3515], ["Cu", "2a", 0.75, 0.25, 0], ["O", "2b", 0.75, 0.25, 0.5], ["S", "2c", 0.25, 0.25, 0.8418]], "relaxed_in": "r²SCAN", "starting_structure": "a measured one from the Crystallography Open Database"}, "values": {"r²SCAN_gap_without_the_coupling_eV": 1.93, "r²SCAN_gap_with_the_coupling_eV": 1.93, "valence_top_at": "Γ", "conduction_bottom_at": "Γ", "valence_spin_splitting_meV": 0, "valence_spin_splitting_coefficient_α_eV_Å": 0, "conduction_spin_splitting_meV": 0, "conduction_spin_splitting_coefficient_α_eV_Å": 0}, "measured": ["The measured band gap is 3.21 eV, as the free exciton's emission peak, at 300 K, by photoluminescence, on an epitaxial film, taken here to be of the form with space group P4/nmm (Hiramatsu et al., Journal of Applied Physics, 2003).", "A measured gap includes the effects of vibrations and of spin–orbit coupling, which usually narrow it, and an optical one is lower again by the exciton's binding. Where the gap is indirect, a value that isn't said to be direct or indirect may be the lowest direct gap.", "Measured: band gap 3.1 eV (ZrCuSiAs type, direct).", "Measured: band gap 3.1 eV (ZrCuSiAs type).", "Measured: band gap 3.1 eV (298 K)."], "ground_state": {"method": "r²SCAN", "program": "dft", "energy_above_hull_meV_per_atom": 0, "magnetic_order": "none"}, "notes_on_the_results": {"notes": ["Without the coupling, neither edge is a threefold level that lies clear of the other bands, so no split-off energy is given."]}, "run_times": {"this_property": ["r²SCAN+SOC single point with band energies (8 atoms, 64 k-points, with a search for the band edges): 33 s on 16 vCPUs (Intel Xeon)."]}}